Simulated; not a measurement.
{"material": "amorphous Ni₅₇Ta₄₃", "nominal_atomic_percent": {"Ni": 57.0, "Ta": 43.0}, "how_its_cells_were_made": "The learned potential PET-MAD-S 1.6 cooled 6 melts of about 100 atoms (starting temperature 2200 to 2400 K) at 17 to 19 K/ps, with its pressure corrected to DFT's, to 45% of their starting temperature, and then to 300 K in a few ps. VASP, in r²SCAN at one k-point, without spin, then relaxed each glass's atoms and volume at 0 K. So fast a quench leaves more disorder than a real glass has, and the composition may really crystallise or unmix.", "cells": 6, "density": {"method": "The volume that VASP's r²SCAN gave after the learned potential's quench.", "known_error": "Against 31 measured amorphous metals it was 3% high on average, and its root-mean-square error in a change was 9%.", "g_per_cm3": 13.4}, "resistivity": {"method": "Calculated by the Kubo–Greenwood formula, in r²SCAN without spin, by our plane-wave PAW DFT code, at 500 eV on a shifted 3×3×3 mesh. The formula's delta function is broadened to a half-width of 0.1 eV at 1/e of its height. The cells' conductivities are averaged over the axes and then over the cells. The structure is VASP's relaxed one, with no thermal motion, so the temperature enters only by the Fermi function. Spin–orbit coupling, localisation beyond the cell, and a real sample's impurities, voids and surfaces are left out.", "known_error": "It narrowly missed our bar on 93 measured amorphous metals with under 40% of Mn, Fe and Co. It was about 10% low on average, and the root-mean-square error of the logarithm was 26% (32% among films), against 53% for one constant. By a split made afterwards, the 71 that are based on transition metals give 21% against 28%, with 83% of clearly different pairs in the right order, where our bar is 85%. All ten that measure over 300 µΩ cm came out at 0.4 to 0.7 of that. Only one of the 93 held nitrogen, and none was a boride or phosphide of an early transition metal.", "numerical_tests": "In tests on other cells, a 4×4×4 mesh moved seven resistivities by −2 to +7%. In PBEsol, 200 atoms moved three glasses' by about 1%, and raised a better conductor's by 19%. Our own sum on VASP's matrix elements agreed within 3% in three cells, in r²SCAN and PBEsol.", "cautions": ["Some of these results are doubtful; see the notes after them."], "at_300_k_microohm_cm": 165.0, "its_standard_error_over_the_cells": 3.0, "by_cell_microohm_cm": {"1": 157.0, "2": 158.0, "3": 160.0, "4": 171.0, "5": 174.0, "6": 171.0}, "at_other_broadenings_microohm_cm": {"0.05 eV": 172.0, "0.2 eV": 162.0, "0.4 eV": 158.0}, "notes_on_the_results": {"cautions": ["In cells 4, 5 and 6, the program found no broadening at which the conductivity is level at 300 K.", "Among the checked alloys that were calculated at 100 to 200 µΩ cm, one constant did as well as this method (22%), so a small difference from another such alloy may not be real."]}}, "thermal_conductivity": {"method": "The electrons' part is from the same Kubo–Greenwood sums, in r²SCAN without spin, by our plane-wave PAW DFT code. The vibrations' part is by the harmonic theory of Allen and Feldman, in r²SCAN without spin, by our plane-wave PAW DFT code. That relaxed the atoms of cells 1 and 2 again, and found the force constants by perturbation theory, at 500 eV and Γ with the levels smeared by 0.2 eV. They were interpolated to 4×4×4 wavevectors, and the theory's delta function was given a standard deviation of 0.51 to 0.54 meV. The structure is frozen at every temperature. Anharmonicity and the long free paths of sound waves are left out.", "known_error": "It failed our check on 17 totals from laboratories, with a root-mean-square error of the logarithm of 44%, against 42% for a guess from one resistivity for all. Without one paper's three Fe–Sn films, whose values are indirect, those are 27 and 39%. By a split made afterwards, the seven non-magnetic ones, all bulk glasses of Zr or Pd, give 9 and 15%, but are too few to judge by. The electrons' part has the resistivity's error. In five non-magnetic glasses the vibrations' part was 0.4 to 0.8 of what the measured total leaves after the Wiedemann–Franz law. Only room temperature was compared.", "cautions": ["Some of these results are doubtful; see the notes after them."], "total_at_300_k_w_per_m_k": 5.02, "electrons_part_at_300_k_w_per_m_k": 4.46, "their_lorenz_number_v2_per_k2": 2.45e-08, "vibrations_part_at_300_k_w_per_m_k": 0.55, "total_by_temperature_w_per_m_k": {"100 K": 1.93, "150 K": 2.73, "200 K": 3.5, "250 K": 4.26, "300 K": 5.02, "400 K": 6.54, "500 K": 8.08, "600 K": 9.62}, "notes_on_the_results": {"cautions": ["In cell 1, some interpolated modes away from Γ are imaginary, and are left out."]}}, "thermopower": {"method": "The same Kubo–Greenwood sums, in r²SCAN without spin, by our plane-wave PAW DFT code.", "known_error": "It isn't converged in the mesh or the broadening, and halving or doubling that flipped its sign in about a third of 270 alloys. In three papers' nine glasses, eight of them based on Ca or Ga, its sign was right, and its root-mean-square error was 4 µV/K, against 6 for guessing zero. It didn't follow their changes with composition.", "at_300_k_microvolt_per_k": 1.2, "its_standard_error_over_the_cells": 1.0, "at_other_broadenings_microvolt_per_k": {"0.05 eV": -0.9, "0.2 eV": 0.4}}, "density_of_states": {"method": "Our sums over the same levels, in r²SCAN without spin, by our plane-wave PAW DFT code, each broadened by exp(−x²/s²) with s = 0.15 eV, and counting both spins.", "known_error": "It wasn't checked against measurements. A measured Sommerfeld coefficient is larger than the bare one, by the electrons' coupling to vibrations and spins.", "at_the_fermi_level_per_ev_and_atom": 0.8, "bare_sommerfeld_coefficient_mj_per_k2_and_mole_of_atoms": 1.9, "by_depth_below_the_fermi_level_per_ev_and_atom": {"0.5 eV": 0.91, "1 eV": 1.24, "1.5 eV": 1.75, "2 eV": 1.93, "2.5 eV": 1.95, "3 eV": 2.01, "3.5 eV": 1.67, "4 eV": 1.02, "4.5 eV": 0.94, "5 eV": 0.73, "5.5 eV": 0.34, "6 eV": 0.21, "6.5 eV": 0.14, "7 eV": 0.17, "7.5 eV": 0.07, "8 eV": 0.09}}, "thermodynamics": {"method": "Our harmonic sums over the modes of cells 1 and 2, in r²SCAN without spin, by our plane-wave PAW DFT code, at constant volume and with no part for electrons or spins.", "known_error": "They weren't checked against measurements. They leave out anharmonicity, expansion, the glass transition and the configurational entropy.", "heat_capacity_j_per_g_k": {"100 K": 0.144, "150 K": 0.18, "200 K": 0.197, "250 K": 0.206, "300 K": 0.211, "400 K": 0.217, "500 K": 0.219, "600 K": 0.221}, "vibrational_entropy_at_300_k_j_per_k_and_mole_of_atoms": 34.8, "zero_point_energy_mev_per_atom": 30.3}, "run_times": ["r²SCAN ground state and Kubo–Greenwood sums in our DFT code, 6 runs (98 to 102 atoms): 297 to 351 s each on 16 vCPUs (AMD EPYC).", "r²SCAN relaxation, perturbation theory and Allen–Feldman sums in our DFT code, 2 runs (98 to 102 atoms): 884 to 914 s each on 16 vCPUs (AMD EPYC)."]}